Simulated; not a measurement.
{"formula": "NaBa3Ru2O9", "space_group": "P6_3/mmc", "property": "magnetic ground state among collinear orders", "method": {"name": "r²SCAN", "program": "dft", "known_error": "On oxides and halides that come out as metals without a U in our tests, it told rightly whether a magnet has a net moment or is an antiferromagnet in 25 of 44, and gave moments to 32 of 38 that have no magnetic order. Its competing phases and elements may have used any of our builds. Put on one zero, their energies agreed within 0.13 meV per atom in nine of ten, but about one magnetic run in fifty ended in another state."}, "notes": ["The moments are spins alone, and a site's is that within a sphere whose radius is about 0.4 of its atom's shortest bond. That holds only a third to three quarters of a 4d or 5d ion's spin.", "A label such as O1 counts that element's sites, in the structure's order.", "Without a U, r²SCAN can turn an insulating oxide or halide with moments into a metal.", "r²SCAN can give a metal moments that are too large, or that the real one lacks, and can choose the wrong order."], "caution": "Some of these results are doubtful; see the notes after them.", "structure": {"cell": {"a": 5.865, "c": 14.484}, "sites": [["Na", "2a", 0, 0, 0], ["Ba", "2b", 0, 0, 0.25], ["Ba", "4f", "1/3", "2/3", 0.0913], ["Ru", "4f", "1/3", "2/3", 0.6549], ["O", "6h", 0.5174, 0.0348, 0.25], ["O", "12k", 0.1774, 0.3548, 0.5899]], "relaxed_in": "r²SCAN", "starting_structure": "a measured one from the Crystallography Open Database"}, "values": {"magnetic_order": "antiferromagnetic", "kind_of_order_is_decided_in_this_method": true, "net_moment_μB_per_formula_unit": 0.0, "site_moments_μB": {"Ru": [1.17, -1.17], "O1": [0.03, -0.03], "O2": [0.19, -0.19]}, "list_of_orders": [{"order": "the ground state's order (spins opposed in none of the Ru–Ru pairs at 2.76 Å and all at 5.63 Å)", "energy_meV_per_magnetic_atom": -22}, {"order": "spins opposed in none of the Ru–Ru pairs at 2.76 Å and 2/3 at 5.63 Å", "energy_meV_per_magnetic_atom": -6.2}, {"order": "parallel spins", "energy_meV_per_magnetic_atom": 0}, {"order": "spins opposed in none of the Ru–Ru pairs at 2.76 Å and 1/3 at 5.63 Å", "energy_meV_per_magnetic_atom": 7.2}, {"order": "spins opposed in all of the Ru–Ru pairs at 2.76 Å and 2/3 at 5.63 Å", "energy_meV_per_magnetic_atom": 19.9}]}, "ground_state": {"method": "r²SCAN", "program": "dft", "energy_above_hull_meV_per_atom": 0}, "notes_on_the_results": {"notes": ["By their coarse meshes of k-points, the list's energies can be several meV off.", "Spins are parallel out to 2.75 Å, and opposed in all of the Ru–Ru pairs at 5.62 Å and in none at 5.86 Å. The spins form alternating (100) layers, 1.7 to 3.4 Å apart.", "This is the lowest state found from 14 collinear starts. The list's distances and energies, per Ru, are from rougher runs with fewer k-points, on the structure relaxed from parallel spins. With the two compared states relaxed and with the full k-points, this state lies 22 meV per Ru below parallel spins. The list leaves out further states, from +14.8 up.", "The Ru ions lie on a symmetry axis and, by a rough count from the net moment, may have their d level partly filled. Uniform strains that split it led to no clearly lower state, but no run started from a Jahn–Teller distortion that alternates from ion to ion. So r²SCAN could have missed a gap that needs such a distortion, or an order of the orbitals or charges.", "The ground state's Fermi level lies about 0.1 eV below a gap of about 0.9 eV, with 2 holes between them for every 30 atoms.", "The ground state leaves out spin–orbit coupling, which is strong on Ru, and can change or remove the moments, and with them the order and any gap."]}}